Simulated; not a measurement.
{"formula": "K2S2O5", "space_group": "P2_1/m", "property": "relaxed structure and formation energy", "method": {"name": "r²SCAN", "program": "dft", "known_error": "On oxides and halides in our tests, it missed measured formation enthalpies by 0.07 eV per atom and volumes by 1% on average. Its competing phases and elements may have used one too. Put on one zero, their energies agreed within 0.13 meV per atom in nine of ten, but about one magnetic run in fifty ended in another state."}, "notes": ["A learned potential took the relaxation's first steps, and DFT finished it. No distortion of lower symmetry was looked for, except any that an order of spins or orbitals brings, so the crystal may be unstable against one.", "The hull is built from a list of measured and predicted phases of these elements, in the same method. Most of those were relaxed by a learned potential and then loosely by DFT, which in a few left the potential's cell as it was.", "A label such as K1 counts that element's sites, in the structure's order.", "The formation energy is relative to bcc K, orthorhombic S₈ and O₂ molecules.", "The gap in r²SCAN is typically 20 to 30% too narrow, by our tests."], "caution": "Some of these results are doubtful; see the notes after them.", "values": {"formation_energy_eV_per_atom": -1.694, "energy_above_hull_meV_per_atom": 104, "cohesive_energy_eV_per_atom": 4.12, "band_gap_eV": 3.78, "gap_is_direct": false, "least_direct_gap_eV": 3.83, "density_g_per_cm3": 2.34, "volume_Å3_per_atom": 17.56, "magnetic_order": "none", "dimensions_of_bonding": 3, "is_polar": false, "nearest_neighbours_Å": {"S–O": 1.47, "K–O": 2.69}, "neighbours": {"K1": "7 O at 2.69 to 2.91 Å", "K2": "9 O at 2.80 to 3.22 Å [2 more O at 3.86 Å]", "S1": "3 O at 1.47 Å and 1 S at 2.26 Å", "S2": "2 O at 1.50 Å (110° apart) and 1 S at 2.26 Å", "O1": "1 S at 1.47 Å and 4 K (1 at 2.76, 1 at 2.96 and 2 at 3.22 Å)", "O2 and O3": "1 S at 1.47 to 1.50 Å and 3 K at 2.69 to 2.98 Å"}, "shortest_distances_of_other_pairs_Å": {"K–S": 3.36, "K–K": 3.91}, "lowest_mixture_of_other_formulas": [{"formula": "K2SO4", "space_group": "Pnma", "share_of_atoms": 0.518, "formation_energy_eV_per_atom": -2.047, "structure_is_from": "the Materials Project"}, {"formula": "K2S2O7", "space_group": "C2/c", "share_of_atoms": 0.407, "formation_energy_eV_per_atom": -1.808, "structure_is_from": "the Materials Project"}, {"formula": "S", "share_of_atoms": 0.074}], "energy_above_that_mixture_meV_per_atom": 104}, "measured": ["Measured at an unlisted temperature: a = 6.936 Å, b = 6.166 Å, c = 7.548 Å and β = 102.61° (Lindqvist and Mörtsell, Acta Crystallographica 10, 406, 1957; COD 2310629). The relaxed volume is 0.3% larger. In the measured cell, the relaxed fractional coordinates put every atom within 0.09 Å of its measured place.", "Measured: density 2.3 g/cm³ (298 K).", "Measured: density 2.34 g/cm³ (K0_1 type).", "Measured: formation enthalpy -1534 kJ/mol, or -1.767 eV/atom (298 K).", "Measured: formation enthalpy -362.6 kcal/mol (298 K).", "Measured: formation enthalpy -1517.5 kJ/mol, or -1.7475 eV/atom (K0_1 type, 298 K).", "Measured: volume 17.50 Å³/atom (diffraction)."], "structure": {"cell": {"a": 6.989, "b": 6.154, "c": 7.522, "beta": 102.31}, "sites": [["K", "2e", 0.143, 0.25, 0.1706], ["K", "2e", 0.7144, 0.25, 0.4305], ["S", "2e", 0.1986, 0.25, 0.7384], ["S", "2e", 0.5292, 0.25, 0.8245], ["O", "2e", 0.1471, 0.25, 0.538], ["O", "4f", 0.1334, 0.0512, 0.8176], ["O", "4f", 0.4264, 0.5505, 0.2736]], "relaxed_in": "r²SCAN", "before_relaxation": {"source": "a measured one from the Crystallography Open Database", "space_group": "P2_1/m", "cell": {"a": 6.936, "b": 6.166, "c": 7.548, "beta": 102.61}, "sites": [["K", "2e", 0.139, 0.25, 0.173], ["K", "2e", 0.715, 0.25, 0.436], ["S", "2e", 0.202, 0.25, 0.738], ["S", "2e", 0.527, 0.25, 0.829], ["O", "2e", 0.16, 0.25, 0.543], ["O", "4f", 0.132, 0.053, 0.814], ["O", "4f", 0.422, 0.551, 0.265]]}}, "notes_on_the_results": {"notes": ["Learned potentials relaxed some other structures of this formula and put them higher, and DFT didn't calculate them, so one may still be lower.", "The relaxed crystal is itself among the listed phases, one from the Materials Project, and the Materials Project or the COD lists a sample in its space group.", "No moments survive from a start with parallel spins.", "The band gap is indirect, from the zone-boundary point k = (0.5, 0, 0) to Γ. The least direct gap lies at Γ. Here k is in the reciprocal axes of the conventional cell."]}, "run_times": {"relaxation_and_ground_state": ["r²SCAN single point (18 atoms, 36 k-points, spin-polarised): 16 s on 4 vCPUs (AMD EPYC).", "r²SCAN single point (18 atoms, 120 k-points): 10 s on 16 vCPUs (AMD EPYC).", "r²SCAN relaxation (18 atoms, 36 k-points, 9 steps): 14 s on 16 vCPUs (AMD EPYC).", "r²SCAN single point with band energies (18 atoms, 36 k-points, bands at 89 k-points): 12 s on 16 vCPUs (AMD EPYC).", "r²SCAN single point with band energies, 2 runs (18 atoms, 36 k-points): 14 s (bands at 20 k-points) and 14 s (bands at 10 k-points) on 4 vCPUs (AMD EPYC).", "Together these used 13 vCPU-minutes."]}}